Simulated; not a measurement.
{"formula": "Ag7Ga2Al2", "space_group": "Imm2", "property": "optical response and colour of a metal", "method": {"name": "r²SCAN", "program": "dft", "known_error": "In our tests on 21 metals, its reflectance near 633 nm missed the measured one by 4 percentage points in the median, but by 19 to 28 in copper, TiN and AuAl₂, and in an earlier test by 38 in VN."}, "notes": ["The spectrum is that of independent particles, without local fields or spin–orbit coupling. The free electrons' damping isn't calculated, but taken as 0.1 eV. The transitions between bands are smeared by 0.1 eV, and their lifetimes, which would smooth peaks and dips, are left out.", "A reflectance is a flat surface's at normal incidence, and the colour is that of its mirror reflection in daylight. They and ε are means over polarisations. The film is free-standing and has that mean ε, and the sunlight is AM1.5G. The sphere is far smaller than the wavelength, and a value for a range is a mean over photon energy.", "r²SCAN puts the filled d bands of Ag too high, so any transitions from them begin too low, in a true metal by some tenths of an eV.", "The lowest plasmon is taken as the first energy at which ε₁ rises through zero with an ε₂ under 2, or under 5 if that zero is sharp. The strongest peak of energy loss can lie far higher. Over 8 eV ε₁ often grazes zero, so the plasmon can be many eV wide, and another zero could have counted. Its energy hasn't been tested against measurement."], "values": {"unscreened_plasma_energy_of_free_electrons_eV": 6.09, "least_unscreened_plasma_energy_over_polarisations_eV": 5.5, "polarisation_of_plasmon_and_onset": "along a", "lowest_plasmon_eV": 10.75, "interband_onset_eV": null, "reflectance_percent": {"450 nm": 63, "550 nm": 62, "633 nm": 63, "650 nm": 64}, "permittivity_at_633_nm": {"ε1": -8.0, "ε2": 17}, "interband_ε2": {"0.5 eV": 120, "0.75 eV": 55, "1 eV": 30, "1.25 eV": 23, "1.5 eV": 15, "2 eV": 17, "3 eV": 12, "5 eV": 3.4}, "plasmonic_quality_−ε1/ε2_at_633_nm": 0.48, "colour_CIELAB": {"L*": 83, "a*": 1, "b*": -1, "C*": 1}, "sunlight_absorbed_by_an_opaque_piece_percent": 27, "daylight_through_a_10_nm_film_percent": 24, "width_of_hyperbolic_range_eV": 0.0, "absorption_of_a_small_sphere_in_water_um2_per_um3": {"400 to 700 nm": 16, "700 to 1350 nm": 3.7}, "mean_interband_ε2_from_800_to_2500_nm": 41}, "structure": {"cell": {"a": 4.342, "b": 12.661, "c": 6.815}, "sites": [["Ag", "2a", 0, 0, 0], ["Ag", "4d", 0, 0.1568, 0.3077], ["Ag", "4d", 0, 0.3488, 0.5272], ["Ag", "4d", 0, 0.3594, 0.0914], ["Ga", "4d", 0, 0.1887, 0.8086], ["Al", "2a", 0, 0, 0.5903], ["Al", "2b", 0, 0.5, 0.7967]], "relaxed_in": "r²SCAN", "starting_structure": "a calculated one from the Alexandria database"}, "ground_state": {"method": "r²SCAN", "program": "dft", "energy_above_hull_meV_per_atom": 57, "magnetic_order": "none"}, "notes_on_the_results": {"notes": ["The free electrons' plasma energy is 6.09 eV (6.9 along a, 5.8 along b and 5.5 along c). The plasmon is given for light polarised along a, where the crystal conducts best. With the transitions between bands, the lowest plasmon lies at 10.75 eV, where that polarisation's ε₁ rises through zero and ε₂, with the free electrons' part, is 1.6.", "For light polarised along a, the ε₂ of the transitions between bands is already over 1 at 0.3 eV, the lowest energy that is looked at, so no onset is given. A clear window, in which it stays under 1 just above the plasmon, is looked for only where the plasmon lies under 5 eV.", "At 633 nm, depending on the polarisation, it reflects 61% along a, 65% along b and 62% along c, a contrast of 3 points by the unrounded values.", "The absorption of a small sphere of it in water has no strong, clear peak between 0.5 and 5 eV, but rises to 150 μm² per μm³ by 5 eV. The sphere's plasmon needs ε₁ near −3.5 and a small ε₂."]}, "run_times": {"this_property": ["r²SCAN single point with independent-particle optics (11 atoms, 320 k-points, 160-point k-mesh for the optics, 140 bands, k·p interpolation between the k-points): 2.4 min on 4 vCPUs (AMD EPYC)."]}}